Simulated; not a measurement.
{"formula": "EuRhGe3", "space_group": "I4mm", "property": "orbital make-up of the electronic states", "method": {"name": "r²SCAN, with Löwdin's projections of the states", "program": "our DFT code", "known_error": "In our tests on 61 crystals, our DFT code and VASP agreed within 0.05 eV on a centre and 1 point on a share nine times in ten, but another choice of orbitals often changes a share by 10 to 60% of itself, and typically moves a centre by 0.1 eV, or by 0.3 for an early metal's d and 0.7 for a metal's p."}, "notes": ["Our DFT code projects the states on free atoms' orbitals, made orthogonal by Löwdin's method, and our own script averages over energy, so counts and shares are approximate.", "A shell's centre is the mean energy of the middle 80% of its filled states, over all its element's atoms, and its marks are the means around their 10% and 90% points. Its count includes its share of the bonds, so a formally empty shell has one too.", "Energies are from the Fermi level, and states are counted down to −12 eV, or −17 for Eu 5d, Ge 4s and Ge 4p. A shell may have gaps between its marks, so its centre is a mean and needn't be a level. Weight in a distant band can pull a mark far out, and the centre too.", "Densities of states are of both spins, and are converged to about 5%, except beside narrow peaks and in dips. Those at the Fermi level are averaged over about 0.1 eV, so beside a steep edge they take in its tail.", "The rest of the states lies in shells that aren't named, such as most elements' outer s, or in no orbital, as between the atoms. Most metals' empty p shells aren't projected on, so their neighbours' counts and shares take in part of that weight.", "The d shell of Eu is wide enough to take in part of the neighbours' states, so its weight in the filled states and at the Fermi level can be too high.", "These states are calculated without spin–orbit coupling, which would split Eu 4f.", "The remaining notes are on the crystal's structure and ground state.", "r²SCAN puts Eu's filled 4f levels too high, which narrows the gap of a compound of divalent Eu or closes it, and its volume can be 5% too small.", "r²SCAN can choose the wrong magnetic order in a metal."], "structure": {"cell": {"a": 4.408, "c": 10.053}, "sites": [["Eu", "2a", 0, 0, 0], ["Rh", "2a", 0, 0, 0.3462], ["Ge", "2a", 0, 0, 0.5842], ["Ge", "4b", 0, 0.5, 0.2424]], "relaxed_in": "r²SCAN", "starting_structure": "a calculated one from the Materials Project"}, "values": {"filled_shells": {"Eu 5d": {"electrons_per_atom": 1.8, "centre_eV": -3.55, "lower_mark_eV": -9.7, "upper_mark_eV": -0.6}, "Eu 4f": {"electrons_per_atom": 6.8, "centre_eV": -0.4, "lower_mark_eV": -0.6, "upper_mark_eV": -0.2}, "Rh 4d": {"electrons_per_atom": 8.4, "centre_eV": -3.0, "lower_mark_eV": -5.0, "upper_mark_eV": -1.3}, "Ge 4s": {"electrons_per_atom": 1.4, "centre_eV": -8.53, "lower_mark_eV": -11.4, "upper_mark_eV": -3.4}, "Ge 4p": {"electrons_per_atom": 2.5, "centre_eV": -3.36, "lower_mark_eV": -7.8, "upper_mark_eV": -0.8}}, "states_at_the_fermi_level_per_eV_per_atom": 0.48, "mean_states_per_eV_per_atom_in_ranges_from_the_fermi_level": {"−1.5 to 0 eV": 1.37, "−0.3 to 0 eV": 1.12, "0 to 0.3 eV": 0.39, "0 to 1.5 eV": 0.3}, "shares_at_the_fermi_level_percent": {"Eu 4f": 37, "Ge 4p": 29, "Rh 4d": 14, "Eu 5d": 10, "Ge 4s": 6, "the rest": 4}, "states_at_the_fermi_level_per_eV_per_atom_of_its_element": {"Eu 5d": 0.24, "Eu 4f": 0.88, "Rh 4d": 0.34, "Ge 4s": 0.047, "Ge 4p": 0.23}}, "ground_state": {"method": "r²SCAN", "program": "our DFT code", "energy_above_hull_meV_per_atom": 0, "magnetic_order": "antiferromagnetic"}, "notes_on_the_results": {"notes": ["Within 1.5 eV of the Fermi level the density of states, per eV and atom and averaged over about 0.1 eV, is highest (4.72) at −0.40 eV. It stays above half of that from −0.53 to −0.23 eV. Within 1.5 eV of the Fermi level it is lowest (0.16) at +1.45 eV."]}, "run_times": {"this_property": ["Our DFT code, r²SCAN single point with density of states (10 atoms, 9×9×9 k-mesh, 16×16×16 k-mesh for the density of states, spin-polarised): 7.5 min on 16 vCPUs (AMD EPYC)."]}}